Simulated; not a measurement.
{"formula": "SrCaAu4", "space_group": "Immm", "property": "relaxed structure and formation energy", "method": {"name": "r²SCAN", "program": "dft", "known_error": "On alloys and other crystals with few anions or none in our tests, it missed measured formation enthalpies by 0.05 eV per atom and volumes by 1.5% on average. Its competing phases and elements may have used any of our builds. Put on one zero, their energies agreed within 0.13 meV per atom in nine of ten, but about one magnetic run in fifty ended in another state."}, "notes": ["A learned potential took the relaxation's first steps, and DFT finished it. No distortion of lower symmetry was looked for, except any that an order of spins or orbitals brings, so the crystal may be unstable against one.", "The values with spin–orbit coupling rest on a further run, with no atom moved. All the others leave it out.", "The hull is built from a list of measured and predicted phases of these elements, in the same method. Most of those were relaxed by a learned potential and then loosely by DFT, which in a few left the potential's cell as it was.", "In our tests the cohesive energies of 22 transition metals missed by 0.4 eV per atom on average, and a compound carries its elements' errors in proportion.", "The states at the Fermi level are averaged over about 0.1 eV.", "The formation energy is relative to fcc Sr (ferromagnetic in r²SCAN, unlike the real metal; the moments lower that metal by about 8 meV per Sr atom), fcc Ca and fcc Au."], "caution": "Some of these results are doubtful; see the notes after them.", "values": {"formation_energy_eV_per_atom": -0.763, "energy_above_hull_meV_per_atom": 15, "cohesive_energy_eV_per_atom": 3.69, "band_gap_eV": 0.0, "states_at_fermi_level_per_eV_per_atom": 0.29, "unenhanced_sommerfeld_coefficient_mJ_per_K2_per_mol_of_atoms": 0.69, "density_g_per_cm3": 10.55, "volume_Å3_per_atom": 24.02, "magnetic_order": "none", "formation_energy_with_spin_orbit_eV_per_atom": -0.755, "band_gap_with_spin_orbit_eV": 0.0, "states_at_fermi_level_with_spin_orbit_per_eV_per_atom": 0.31, "dimensions_of_bonding": 3, "is_polar": false, "nearest_neighbours_Å": {"Au–Au": 2.73, "Ca–Au": 3.16, "Sr–Au": 3.3}, "neighbours": {"Sr": "12 Au (4 at 3.30 and 8 at 3.37 Å) and 2 Ca at 3.75 Å", "Ca": "12 Au (8 at 3.16 and 4 at 3.49 Å) and 2 Sr at 3.75 Å", "Au": "4 Au (1 at 2.73, 2 at 2.74 and 1 at 3.39 Å), 3 Ca (2 at 3.16 and 1 at 3.49 Å) and 3 Sr (1 at 3.30 and 2 at 3.37 Å)"}, "lowest_mixture_of_other_formulas": [{"formula": "CaAu2", "space_group": "Imma", "share_of_atoms": 0.5, "formation_energy_eV_per_atom": -0.763, "structure_is_from": "the Materials Project"}, {"formula": "SrAu2", "space_group": "Imma", "share_of_atoms": 0.5, "formation_energy_eV_per_atom": -0.793, "structure_is_from": "the Materials Project"}], "energy_above_that_mixture_meV_per_atom": 15}, "structure": {"cell": {"a": 4.587, "b": 7.494, "c": 8.386}, "sites": [["Sr", "2a", 0, 0, 0], ["Ca", "2d", 0.5, 0, 0.5], ["Au", "8l", 0, 0.2265, 0.3369]], "relaxed_in": "r²SCAN", "before_relaxation": {"source": "a calculated one from the Alexandria database", "space_group": "Immm", "cell": {"a": 4.619, "b": 7.53, "c": 8.515}, "sites": [["Sr", "2a", 0, 0, 0], ["Ca", "2d", 0.5, 0, 0.5], ["Au", "8l", 0, 0.2244, 0.3374]]}}, "notes_on_the_results": {"notes": ["Another structure of this formula, one built by analogy with a form of BaCaAu₄, in space group P6/mmm, lies 10 meV per atom below the crystal. That structure has a formation energy of −0.773 eV per atom and 24.0 Å³ per atom, and is listed with 6 atoms in its primitive cell. On its own mesh of k-points, that structure's gap is zero in r²SCAN.", "The relaxed crystal is itself among the listed phases, one from Alexandria.", "No lower state came from starting with parallel spins."]}, "run_times": {"relaxation_and_ground_state": ["The learned potential PET-MAD, first guess at the structure, which DFT may not use (6 atoms): 10 s on 4 vCPUs (AMD EPYC).", "r²SCAN single point, 5 runs (6 atoms): from 8 s (75 k-points, spin-polarised) to 18 s (648 k-points) on 4 vCPUs (AMD EPYC), summing to 65 s.", "r²SCAN relaxation (6 atoms, 288 k-points, 5 steps): 22 s on 4 vCPUs (AMD EPYC).", "r²SCAN single point with band energies (6 atoms, 360 k-points, bands at 231 k-points): 10 s on 16 vCPUs (AMD EPYC).", "r²SCAN single point with density of states (6 atoms, 144 k-points, 1,152-point k-mesh for the density of states): 20 s on 4 vCPUs (AMD EPYC).", "r²SCAN+SOC single point with density of states (6 atoms, 144 k-points, 1,152-point k-mesh for the density of states): 26 s on 16 vCPUs (AMD EPYC).", "Together these used 17 vCPU-minutes."]}}